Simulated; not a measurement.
{"formula": "Ca3Ni2Pt7", "space_group": "R-3m", "property": "magnetic moments under pressure", "method": {"name": "r²SCAN, from cells of slightly less and more volume with the shape and atoms relaxed, at 0 K", "program": "dft", "known_error": "In our tests of r²SCAN on three strongly magnetic metals, the net moment's fall with pressure was within 12% of the measured one in two of them, but three times too small in YFe₂, and in 29 crystals whose d ln m/d ln V was 1 or more, another meta-GGA found no magnetic order in half, and typically differed by a factor of two in the rest."}, "notes": ["The values leave out spin–orbit coupling.", "The remaining notes are on the crystal's structure and ground state.", "r²SCAN can give a metal moments that are too large, or that the real one lacks, and can choose the wrong order."], "structure": {"cell": {"a": 5.357, "c": 25.411}, "sites": [["Ca", "3a", 0, 0, 0], ["Ca", "6c", 0, 0, 0.1405], ["Ni", "6c", 0, 0, 0.3325], ["Pt", "3b", 0, 0, 0.5], ["Pt", "18h", 0.1657, 0.8343, 0.2541]], "relaxed_in": "r²SCAN", "starting_structure": "a calculated one from the Open Quantum Materials Database"}, "values": {"log_moment_slope_with_log_volume": 3.47, "hydrostatic_bulk_modulus_GPa": 153}, "ground_state": {"method": "r²SCAN", "program": "dft", "energy_above_hull_meV_per_atom": 23, "magnetic_order": "antiferromagnetic"}, "notes_on_the_results": {"notes": ["With 2% less and more volume (steps of 0.02 in ln V), and the shape and atoms relaxed, in the same magnetic order, the pressure changes by +3.21 and −2.90 GPa, which is a bulk modulus of 153 GPa. Each 1% of volume changes a by 0.32% and c by 0.35%.", "The integral of the spin density's size, which is 0.17 μB per atom, changes by −7.14% when squeezed and by +6.73% when stretched, so d ln m/d ln V is 3.47."]}, "run_times": {"this_property": ["r²SCAN relaxation in a fixed cell, 5 runs (24 atoms, 256 k-points, spin-polarised): from 38 s (1 step) to 93 s (3 steps) on 16 vCPUs, summing to 5.0 min."]}}